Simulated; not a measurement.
{"material": "amorphous Zr₆₉Nb₂₁Ge₅Te₅ oxide", "nominal_atomic_percent": {"Ge": 1.61, "Nb": 6.76, "O": 67.79, "Te": 1.61, "Zr": 22.22}, "how_its_cells_were_made": "The learned potential PET-MAD-S 1.6 cooled 6 melts of about 100 atoms (starting temperature 3300 to 3700 K) at 72 to 82 K/ps, with its pressure corrected to DFT's, to 45% of their starting temperature, and then to 300 K in a few ps. VASP, in r²SCAN+rVV10 without spin, then relaxed each glass's atoms and volume at 0 K. Springs kept the hot anions from pairing. So fast a quench leaves more disorder than a real glass has, and the composition may really crystallise or unmix.", "cell": "Number 6 of 6. One cell's values scatter about the glass's.", "atoms_in_the_cell": {"Ge": 2, "Nb": 6, "O": 67, "Te": 2, "Zr": 22}, "structure": {"method": "A learned potential's quench, last relaxed in r²SCAN+rVV10 by our DFT code.", "cubic_cell_side_angstrom": 10.876, "positions_angstrom": {"Ge": [[1.82, 9.06, 9.03], [1.21, 1.47, 4.76]], "Nb": [[8.25, 8.97, 2.77], [4.37, 1.98, 2.98], [0.56, 0.99, 10.6], [7.86, 1.2, 1.05], [7.5, 6.72, 5.13], [3.47, 3.22, 6.2]], "O": [[1.61, 3.97, 6.49], [0.77, 2.82, 0.36], [9.85, 3.95, 6.1], [2.35, 0.99, 9.91], [7.49, 4.79, 4.86], [4.93, 3.64, 3.63], [7.32, 7.92, 10.02], [4.98, 3.1, 10.0], [6.67, 7.29, 3.48], [7.13, 5.33, 7.8], [0.76, 4.7, 2.71], [4.79, 7.36, 1.17], [4.73, 0.41, 3.82], [7.75, 2.73, 0.0], [9.98, 6.14, 4.09], [6.98, 2.12, 5.13], [2.81, 2.29, 4.48], [5.61, 5.78, 9.93], [4.57, 1.57, 6.32], [3.19, 5.22, 0.44], [6.16, 1.83, 2.08], [8.31, 9.23, 8.18], [0.69, 6.5, 6.1], [1.28, 10.54, 0.98], [8.68, 10.65, 2.28], [1.15, 0.21, 3.62], [0.29, 6.29, 0.16], [6.73, 4.95, 1.69], [3.53, 9.69, 2.17], [8.58, 8.39, 4.6], [9.83, 1.29, 0.82], [3.96, 7.45, 4.0], [3.29, 2.68, 8.03], [3.35, 1.76, 1.47], [6.63, 8.99, 1.65], [8.66, 7.35, 1.65], [1.61, 8.69, 4.7], [3.3, 6.71, 6.87], [0.16, 2.71, 4.08], [1.82, 7.17, 2.37], [4.75, 9.45, 5.37], [9.03, 1.5, 6.93], [4.77, 4.44, 6.42], [9.09, 3.68, 8.62], [9.6, 4.6, 1.28], [1.91, 7.3, 9.15], [10.55, 1.35, 8.97], [10.49, 8.53, 2.92], [4.94, 0.06, 9.91], [2.52, 5.25, 4.54], [2.53, 9.52, 7.52], [8.57, 2.57, 2.66], [6.17, 10.81, 7.55], [10.48, 9.53, 6.39], [6.11, 7.17, 6.22], [0.91, 1.33, 6.45], [6.59, 2.71, 8.07], [2.96, 9.02, 10.41], [3.39, 5.21, 8.8], [8.25, 5.64, 10.19], [4.96, 7.97, 8.78], [8.88, 6.99, 6.46], [6.86, 9.98, 4.01], [10.33, 6.33, 8.6], [0.3, 9.87, 9.32], [7.46, 0.01, 10.56], [0.87, 4.15, 8.9]], "Te": [[3.24, 6.0, 2.98], [3.13, 3.74, 10.1]], "Zr": [[7.92, 3.26, 6.54], [5.0, 1.52, 8.4], [3.42, 10.82, 0.4], [8.49, 6.97, 8.47], [10.52, 7.98, 5.15], [10.47, 3.01, 2.08], [6.82, 6.81, 0.84], [10.79, 2.85, 7.53], [1.47, 5.86, 7.82], [10.17, 4.8, 10.16], [6.97, 3.68, 3.15], [6.07, 0.28, 5.48], [5.2, 8.96, 3.22], [3.17, 8.44, 5.94], [5.14, 6.13, 7.74], [9.74, 10.61, 7.77], [1.5, 9.36, 2.72], [0.46, 4.77, 4.77], [6.96, 4.09, 9.63], [3.81, 6.98, 10.37], [10.59, 6.42, 2.0], [6.47, 9.56, 9.23]]}}, "density": {"method": "The volume that VASP's r²SCAN+rVV10 gave after the learned potential's quench.", "known_error": "It was 4% from the measured density (root mean square) in 45 oxide glasses and dense films.", "g_per_cm3": 5.21}, "thermal_conductivity": {"method": "Calculated by the harmonic theory of Allen and Feldman, in r²SCAN+rVV10 without spin, by our plane-wave PAW DFT code. That relaxed the cell's atoms again at its volume, to 0.003 eV/Å, and found its force constants by perturbation theory, at 500 eV and Γ. They were interpolated to 4×4×4 wavevectors, with the long-ranged forces of the Born charges. A mode's diffusivity sums its couplings to the others by the heat flux, and we gave that sum's delta function a Gaussian's standard deviation of 1.1 meV, which is four spacings of the lower half of the modes. The modes have Bose–Einstein statistics, and the structure is frozen at every temperature. Anharmonicity, the long free paths of sound waves, any electrons' heat and a film's interfaces are left out.", "known_error": "It usually reads low, and it failed its check on films. For about 55 bulk oxide glasses at room temperature, it gave a median 0.8 of the measured value, and 0.65 to 1.1 for eight in ten. About a quarter of those were measured as diffusivities, which we multiplied by our own heat capacities. For 19 oxide and nitride films the median was 0.8 too, but that range was 0.5 to 1.6, and it predicted the changes between one laboratory's films no better than assuming none. In–Zn and In–Ga–Zn oxides read 0.45 to 0.75, and no oxide of Hf or Zr could be checked. Other temperatures are nearly unchecked, and the cold values can be much lower still, as Si₃N₄'s was at 100 K.", "at_300_k_w_per_m_k": 0.947, "along_x_y_and_z_at_300_k_w_per_m_k": [0.937, 0.97, 0.934], "by_temperature_w_per_m_k": {"100 K": 0.458, "150 K": 0.646, "200 K": 0.782, "250 K": 0.878, "300 K": 0.947, "400 K": 1.03, "500 K": 1.08, "600 K": 1.11}}, "dielectric_response": {"method": "Perturbation theory in r²SCAN+rVV10 by our DFT code, on a shifted 2×2×2 mesh, with the ions' part from the harmonic modes at Γ. One soft mode can dominate that part in a cell.", "known_error": "These weren't themselves checked against measurements. In 356 oxide cells both constants were a median 2% above those of a method in VASP, whose static constant erred by about 25% against measured oxides. That one was 1.6 to 1.8 times too high for five of nine films with much La or Zr, and only 0.4 to 0.6 of the four highest measured constants, those of Nb₂O₅, SrTa₂O₆, LaLuO₃ and a bismuth borate.", "electronic_dielectric_constant": 4.64, "static_dielectric_constant": 21.4, "mean_born_charges_e": {"Ge": 3.68, "Nb": 6.08, "O": -2.51, "Te": 4.58, "Zr": 5.23}}, "run_times": ["r²SCAN+rVV10 relaxation, perturbation theory with a field and Allen–Feldman sums in our DFT code (99 atoms): 543 s on 16 vCPUs (AMD EPYC)."]}